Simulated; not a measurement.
{"formula": "V5Rh4Pt", "space_group": "P4/mmm", "property": "plasma frequency and Fermi velocity", "method": {"name": "r²SCAN", "program": "The DFT code and BoltzTraP2 26.3.1", "known_error": "In our tests on 28 metals, its plasma frequencies missed the measured ones by 13% in the median and were mostly too high, most of all in the magnets Fe and FeSn, at 1.7 and 2.6 times the measured."}, "notes": ["BoltzTraP2 interpolated the bands from 3450 irreducible k-points. The sums over the Fermi surface are at 300 K, without spin–orbit coupling. The plasma frequency is Drude's, unscreened. All electrons are taken to have one mean free path λ, which isn't calculated. Correlations that make electrons heavier are left out.", "These are the figures of the magnetic order that is given, and can change much with that order.", "The remaining notes are on the crystal's structure and ground state.", "r²SCAN can give a metal moments that are too large, or that the real one lacks, and can choose the wrong order."], "structure": {"cell": {"a": 2.717, "c": 18.392}, "sites": [["V", "1a", 0, 0, 0], ["V", "2g", 0, 0, 0.1973], ["V", "2g", 0, 0, 0.3946], ["Rh", "2h", 0.5, 0.5, 0.0984], ["Rh", "2h", 0.5, 0.5, 0.2951], ["Pt", "1d", 0.5, 0.5, 0.5]], "relaxed_in": "r²SCAN", "starting_structure": "a calculated one from the Alexandria database"}, "values": {"plasma_frequency_eV": 5.35, "rms_fermi_velocity_1e5_m_per_s": 4.06, "resistivity_times_mean_free_path_1e-16_ohm_m2": 7.59, "lowest_plasma_frequency_eV": 4.76, "highest_plasma_frequency_eV": 5.62, "resistivity_times_mean_free_path_along_best_axis_1e-16_ohm_m2": 6.64, "resistivity_times_mean_free_path_along_worst_axis_1e-16_ohm_m2": 10.7}, "ground_state": {"method": "r²SCAN", "program": "dft", "energy_above_hull_meV_per_atom": 43, "magnetic_order": "antiferromagnetic"}, "notes_on_the_results": {"notes": ["The plasma frequency is 5.62 eV in the ab plane and 4.76 along c, with a root mean square of 5.35. On their own k-mesh, these sums have 0.90 states per eV and atom at the Fermi level.", "The resistivity times λ is 6.64 × 10⁻¹⁶ Ω m² in the ab plane and 10.7 along c, with a harmonic mean of 7.59."]}, "run_times": {"this_property": ["r²SCAN single point with band energies, 33 runs (20 atoms, 324 k-points, spin-polarised): from 41 s (bands at 44 k-points) to 1.7 min (bands at 265 k-points) on 16 vCPUs (AMD EPYC), summing to 43 min.", "BoltzTraP2, band interpolation and Boltzmann transport, 5 runs (20 atoms): from 10 s (40 bands, 44 irreducible k-points) to 38 s (42 bands, 1,296 irreducible k-points) on 4 vCPUs (AMD EPYC), summing to 95 s.", "BoltzTraP2, band interpolation and Boltzmann transport (20 atoms, 42 bands, 3,450 irreducible k-points): 97 s on 32 vCPUs (AMD EPYC).", "Together these used 12 vCPU-hours."]}}